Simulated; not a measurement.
{"formula": "La3AuN", "space_group": "Pnma", "property": "Mössbauer parameters", "of": {"nucleus": "197Au"}, "method": {"name": "r²SCAN+rVV10", "program": "dft", "known_error": "Those of linear gold(I) were 11 to 38% too small, and those of square-planar gold(III) up to 1.9 mm/s off, most of all where the measured one is near zero."}, "notes": ["Spin–orbit coupling is left out, which can move the gradients at and beside Au. In our tests it moved some heavy elements' by next to nothing, and Bi's in Bi₂Se₃ by over half.", "The line was fitted to shifts from −1.47 to +2.45 mm/s, so one outside that range may be further off."], "structure": {"cell": {"a": 7.243, "b": 10.065, "c": 6.95}, "sites": [["La", "4c", 0.0242, 0.25, 0.097], ["La", "8d", 0.2104, 0.0478, 0.7041], ["Au", "4c", 0.4411, 0.25, 0.971], ["N", "4a", 0, 0, 0]], "relaxed_in": "r²SCAN+rVV10", "starting_structure": "a calculated one from the Open Quantum Materials Database"}, "values": {"sites": {"Au": {"isomer_shift_mm_per_s": null, "quadrupole_splitting_mm_per_s": 0.81, "Vzz_1e21_V_per_m2": 7.61, "asymmetry": 0.13, "Vzz_axis": "at 62° to its shortest bond (to La)"}}}, "ground_state": {"method": "r²SCAN+rVV10", "program": "dft", "energy_above_hull_meV_per_atom": 0, "magnetic_order": "none"}, "notes_on_the_results": {"notes": ["The parameters are for atoms at rest. Velocities are for the γ ray of 77.3 keV. The splitting has the sign of eQVzz, for the ground level's tabulated quadrupole moment Q of +547 mb (Stone, IAEA, INDC(NDS)-0833, 2021).", "At Au the isomer shift comes out as +6.85 mm/s.", "By Löwdin's projections in the DFT code, Au's d orbitals hold 9.50 electrons, and dxy + dx²−y² − (dxz + dyz)/2 − dz² is −0.01, with z along the axis of Vzz. These counts move charge from anions to cations, so they compare only between sites with like neighbours, and to about 0.03 electron. A positive imbalance makes Vzz more positive, but uneven p orbitals, which aren't counted, often outweigh it.", "The isomer shift is against a source in Pt, from the density at the nucleus by a straight line that is fitted to the measured shifts of 12 sites. It misses those by nearly a fifth of their range, so the shift isn't given as a value."]}, "run_times": {"this_property": ["r²SCAN+rVV10 single point with electric field gradients (20 atoms, 392 k-points): 5.9 min on 4 vCPUs (Intel Xeon).", "r²SCAN+rVV10 single point with electric field gradients on a coarser k-mesh as a check (20 atoms, 200 k-points): 1.8 min on 4 vCPUs (Intel Xeon).", "r²SCAN+rVV10 single point (20 atoms, 200 k-points): 33 s on 16 vCPUs (AMD EPYC).", "Together these used 40 vCPU-minutes."]}}